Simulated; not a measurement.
{"step": "Ni(acac)2* → Ni(acac)* + acac*", "covered_by": "CH3*, 6 in the cell, or 3.9 a nm²", "abbreviations": {"acac": "acetylacetonate, C5H7O2"}, "face": "NiSi(111)", "about": "Part of a network of reactions for the thermal atomic layer deposition of NiSi on itself. The slab was cut from the crystal at rev-vdW-DF2's lattice (a = 5.156, b = 3.364, c = 5.600 Å), and is 8.2 Å thick, with its lowest 57% of atoms held and Ni and Si outermost. In rev-vdW-DF2 it had the lowest surface energy, by only 1 to 3%, of 39 endings of 9 low-index faces that aren't polar, each in its smallest cell, at chemical potentials midway between those of the film's equilibria with its two neighbouring solids. In rev-vdW-DF2's tests of this slab with Cl, CO and an adatom, a finer k-mesh than the energies' moved an energy of adsorption by up to 0.01 eV (0.8%), a wider cell (where the site was the same) by 0.009 eV (0.7%), and more held layers by 0.03 eV (2.3%), where the percentages are of those energies' mean size.", "method": "Plane-wave PAW DFT in our DFT code. rev-vdW-DF2 made the structures and vibrations, from starts that learned potentials proposed, and r²SCAN+rVV10, optB88-vdW and RPBE are single points on those structures. optB88-vdW is close kin to rev-vdW-DF2, so their agreement shows little. RPBE has no dispersion, so it binds large fragments too weakly, to the slab and to each other. A star marks what is adsorbed. Energies are electronic, with no zero-point energy unless they say so. PET-MAD ran with D3 dispersion. The slab is Ni56Si64, with its lowest 68 atoms held, in a cell of 1.54 nm² by 27.5 Å, with a dipole correction. Its k-mesh is 2×2 shifted for structures and 3×3 shifted for energies, which are extrapolated from a Gaussian smearing of 0.2 eV. Each energy had a search for lower electronic states. rev-vdW-DF2's also tested for a magnet, and the other methods have spin only where it found one. In a bond or a structure the slab's atoms are marked (s) and the layer's (l), and z is from the slab's highest atom under the layer alone. Atoms count as bonded within 1.22 times the sum of their covalent radii plus 0.1 Å, and hollows of different stacking aren't told apart. Wavenumbers are with the slab held still, so by the reduced mass the stretch of a bond to one of its atoms is too low, by up to about half where that atom is much the lighter. The layer is held still too, so the stretch of a heavy atom's bond to one of its light atoms can be several times too low. The layer's copies are spectators, and whatever the equation names is added to them. Every structure has that same count, which stay whole on the slab but are arranged anew, and its energy is taken against the layer alone, as its own search arranged it, which needn't be the lowest way. What is added can squeeze the spectators into the rest of a small cell, which can cost more than on a wide face at this coverage. Only a metal atom that is added, bare or in a complex, may bond to spectators, and not if one of its ligands is their like. Any other bond to one counts as another species, and so as another step. Whether such a layer would form, or last at a process's temperature, isn't tested here. Each reactant and product is at its lowest found, in a cell of its own with the whole layer. But Ni(acac)2* was sought by landing the free molecule, so a lower form may lie behind a barrier. A path may pass through such a form, and the values still count from the given one.", "the_layer_alone_in_rev-vdW-DF2": {"copies_by_their_bonds": {"C to 1 Si": 6}}, "search": "The learned potential PET-MAD began 32 scans, tried tops in 112 further arrangements of the spectators, and refined the lowest. DFT tried 4 of its lowest paths, and a lower one may exist. Moves between sites, of the spectators too, are taken to be faster than the step.", "known_errors": ["Against 15 barriers of small molecules on Ru, Rh, Ir and NiAl, derived from measurements (three are those of functionals that match molecular beams, one of them RPBE), the mean absolute error was 0.41 eV (46% of the mean size) in rev-vdW-DF2, 0.50 (55%) in r²SCAN+rVV10, 0.35 (39%) in optB88-vdW and 0.16 (18%) in RPBE. On average rev-vdW-DF2 put the 7 from the gas 0.56 eV (77%) too low, the 5 splittings on the surface 0.29 eV (31%) too low and the 3 recombinations 0.28 eV (22%) too high. In rev-vdW-DF2, 29 differences between them of over 0.2 eV (0.87 on average) were 58% off, and 86% had the right sign. So rev-vdW-DF2 missed our pass mark (0.2 eV and 25%, with differences under 50% off and 85% right in sign). RPBE met it. Trends between faces are barely tested. No measured case had a halogen, a precursor or a large ligand, or was on Mo or a silicide.", "In all 26 whole reactions that were checked against tabulated enthalpies (of metal halides, carbonyls and RuO₄), all four methods put the way from the gaseous precursor to the film too far uphill, by a mean 1.6 to 1.9 eV a molecule (47% to 57% of the mean size). Their spread doesn't show this error, and how it's shared among the steps is unknown.", "That check is of clean faces. Among spectators only two values were checked, water's binding among O on Ru and CO's barrier to burning among O on Rh (with 0.44 of a layer, against the measured 0.5), and the mean absolute error was 0.18 eV (20% of the mean size) in rev-vdW-DF2, 0.33 (37%) in r²SCAN+rVV10, 0.18 (21%) in optB88-vdW and 0.27 (30%) in RPBE. These are too few for a pass.", "A lower arrangement may exist. A fragment that is no step's reactant has seldom had such a start.", "Of 161 random states and tops on covered faces, a search twice as long from another seed found one lower by over 0.1 eV for 29 (18%), by 1.12 eV at most, and only a higher one for 25. It found one for 1 of the 2 that had none.", "In 14 random cases with no spin in the narrower cells, VASP's r²SCAN+rVV10 gave the saddles' heights over their two ends within 0.008 eV of this program's on average (1.0% of their mean size), and 0.04 eV at worst."], "outcome": "On the lowest proposed path DFT couldn't converge this step's saddle, so the barrier is only an estimate, which may be too high or too low. The top is no stationary point: DFT relaxed it with its reacting coordinates held where PET-MAD's path was highest, and with springs on any other bond within the adsorbate that was about to part. ", "top_above_the_reactants_eV": {"clean": {"rev-vdW-DF2": 0.05, "r²SCAN+rVV10": -0.23, "optB88-vdW": 0.07, "RPBE": 0.22}}, "top_above_the_free_molecule_eV": {"clean": {"rev-vdW-DF2": -2.42, "r²SCAN+rVV10": -3.09, "optB88-vdW": -2.58, "RPBE": 0.21}}, "in_rev-vdW-DF2": {"apart": {"Ni(acac)2*": "C to 1 Si; O to 1 Si (×2); C to 1 Ni (×2)"}, "at_the_top": {"bonds_to_the_slab_Å": {"Ni1–Si(s)": [2.65, 2.78], "C6–Si(s)": [1.99], "O7–Si(s)": [1.72], "O15–Si(s)": [1.75]}, "own_bonds_Å": {"C2–C6": 1.52, "C6–O7": 1.45, "C6–C8": 1.49, "C8–C10": 1.35, "C10–C11": 1.49, "Ni1–O15": 1.96, "C10–O15": 1.4, "C16–C20": 1.51, "Ni1–O21": 1.97, "C20–O21": 1.28, "C20–C22": 1.41, "C22–C24": 1.41, "C24–C25": 1.51, "Ni1–O29": 1.97, "C24–O29": 1.28}, "bader_charge_e": -2.01, "bader_charges_e": {"Ni1": 0.79, "C2": 0.03, "C6": -0.07, "O7": -1.28, "C8": -0.04, "C10": 0.43, "C11": 0.04, "O15": -1.32, "C16": 0.01, "C20": 0.77, "O21": -1.12, "C22": -0.07, "C24": 0.76, "C25": 0.01, "O29": -1.13}, "work_function_eV": {"the_layer_alone": 4.24, "with_it": 3.72}, "moment_of_the_cell_μB": 1.27, "to_the_nearest_spectators_Å": ["O29–H(l) 2.26", "O21–H(l) 2.37", "C24–H(l) 2.38"]}}, "notes": ["On the clean face, the reactants are still whole on both sides of the saddle, so it only changes how they're bound. ", "Where a top lies below the reactants or the products, the barrier is only the rise to the higher of those.", "In RPBE the reactant lies above the free molecule at this structure, so barriers and rates from that state mean little there."], "doubts": ["The barrier to getting through the layer from the gas has no estimate here, and may be what limits this step."], "run_times": ["a search for a fragment's layers with the learned potential PET-MAD (200 atoms): 7,613 s on 16 vCPUs (AMD EPYC).", "anneals by molecular dynamics, and relaxations with a learned potential, and not DFT (144 atoms): 77 s on one shared H100.", "relaxations with a learned potential, and not DFT (144 atoms): 1 s on one shared H100.", "rev-vdW-DF2 relaxation of a slab in our DFT code, 4 runs (144 atoms): 240 to 628 s each on 16 vCPUs (AMD EPYC, Intel Xeon).", "rev-vdW-DF2 single point on a slab in our DFT code, with a search for lower electronic states, 2 runs (144 atoms): 77 to 675 s each on 16 vCPUs (Intel Xeon).", "a search for a fragment's poses with the learned potential PET-MAD (149 atoms): 3,573 s on 16 vCPUs (AMD EPYC).", "a search for a step's saddles with the learned potential PET-MAD, 2 runs (149 to 173 atoms): 4,049 to 7,443 s each on 16 vCPUs (AMD EPYC, Intel Xeon).", "a search for a fragment's poses among spectators with the learned potential PET-MAD (173 atoms): 2,782 s on 16 vCPUs (Intel Xeon).", "rev-vdW-DF2 search for a saddle and its ends in our DFT code, with the learned potential PET-MAD choosing the steps (173 atoms): 14,622 s on 16 vCPUs (Intel Xeon).", "a run of our DFT code that needed more memory (144 atoms): 935 s on 16 vCPUs (Intel Xeon).", "rev-vdW-DF2 single point on a slab in our DFT code, with a search for lower electronic states, 2 runs (144 to 173 atoms): 274 to 634 s each on 32 vCPUs (AMD EPYC, Intel Xeon).", "r²SCAN+rVV10 single point on a slab in our DFT code, with a search for lower electronic states (144 atoms): 590 s on 16 vCPUs (Intel Xeon).", "optB88-vdW single point on a slab in our DFT code, with a search for lower electronic states (144 atoms): 161 s on 16 vCPUs (Intel Xeon).", "RPBE single point on a slab in our DFT code, with a search for lower electronic states (144 atoms): 171 s on 16 vCPUs (Intel Xeon).", "r²SCAN+rVV10 single point on a slab in our DFT code, with a search for lower electronic states (173 atoms): 480 s on 32 vCPUs (Intel Xeon).", "optB88-vdW single point on a slab in our DFT code, with a search for lower electronic states (173 atoms): 299 s on 32 vCPUs (AMD EPYC).", "RPBE single point on a slab in our DFT code, with a search for lower electronic states (173 atoms): 281 s on 32 vCPUs (Intel Xeon).", "rev-vdW-DF2 force constants of an adsorbate by finite differences in our DFT code, 5 runs (173 atoms): 1,700 to 4,482 s each on 16 vCPUs (AMD EPYC, Intel Xeon)."]}